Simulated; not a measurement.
{"formula": "SbB3O6", "space_group": "C2", "property": "large polarons", "method": {"name": "r²SCAN, by Fröhlich's model and Feynman's solution of it, from the band masses, the Born charges and the vibrations at Γ", "program": "dft", "known_error": "In our tests on six simple semiconductors and halides, the electrons' coupling lay within 20% of the value that follows from measurements in five (listed by Devreese, arXiv:cond-mat/0004497) and was half of it in CuCl (whose measured phonon we took from memory), and holes, edges of d or f bands and compounds of Pb, Bi or Po weren't tested."}, "notes": ["Spin–orbit coupling is left out. Where the edge is made of the p, d or f levels of Sb, it can change a mass severalfold, and the other values change with the mass.", "Masses are in electron masses, at the polar phonons' energy from each band edge, and α is the Fröhlich coupling. The model leaves out short-range forces, which can trap a carrier whatever its α.", "Here k is in the reciprocal vectors of the cell that is given.", "The remaining notes are on the crystal's structure and ground state.", "The gap in r²SCAN is typically 20 to 30% too narrow, by our tests."], "caution": "Some of these results are doubtful; see the notes after them.", "structure": {"cell": {"a": 7.122, "b": 5.015, "c": 6.42, "beta": 105.61}, "sites": [["Sb", "2a", 0, 0, 0], ["B", "2b", 0, 0.7339, 0.5], ["B", "4c", 0.2454, 0.578, 0.302], ["O", "4c", 0.0932, 0.9132, 0.6876], ["O", "4c", 0.1481, 0.567, 0.4537], ["O", "4c", 0.1983, 0.7258, 0.1166]], "relaxed_in": "r²SCAN", "starting_structure": "a calculated one, made by putting other elements into a structure from the Materials Project or the Crystallography Open Database and relaxing it with the learned potential PET-OMat"}, "values": {"electron_frohlich_coupling": 2.75, "electron_polaron_binding_meV": 197, "electron_polaron_mass_m_e": 1.6, "hole_frohlich_coupling": 5.31, "hole_polaron_binding_meV": 389, "hole_polaron_mass_m_e": null, "mean_longitudinal_polar_phonon_meV": 69}, "ground_state": {"method": "r²SCAN", "program": "dft", "energy_above_hull_meV_per_atom": 0, "magnetic_order": "none"}, "notes_on_the_results": {"notes": ["ε∞ is 3.25 and ε₀ is 9.58, and 1/ε∞ − 1/ε₀, as a mean over directions, is 0.190. The longitudinal polar modes that screen most lie between 23 and 183 meV. One mean stands for them only roughly.", "Electrons, at the zone-boundary point k = (0, 0, 0.5): the conductivity mass is 0.88, and α uses ⟨√m⟩² = 0.91. Summed over the polar modes, α is 2.75, and with a mean phonon of 69 meV the length √(ħ/2mω) is 7.8 Å. The polaron is bound by 197 meV, and its mass is 1.6.", "Holes, at the zone-boundary point k = (1, 0, −0.5): the conductivity mass is 2.6, and α uses ⟨√m⟩² = 3.1. Summed over the polar modes, α is 5.31, and with a mean phonon of 68 meV the length √(ħ/2mω) is 4.2 Å. The polaron is bound by 389 meV, and its mass is 17. With the band's anisotropy, the coupling is taken to add to the polaron's mass as α = 5.94 would in a round band. By direction and band, the masses run from about 1.7 to 8.9 or more, so one mass stands for them only roughly. The polaron's mass counts as no value, since at so strong a coupling it rises steeply with any error in α, and the carrier may trap itself."]}, "run_times": {"this_property": ["r²SCAN DFPT Γ-point phonons, permittivity and Born charges with their ground state (10 atoms, 96 k-points, 256-point k-mesh for the field's response in a reduced basis): 3.6 min on 16 vCPUs (AMD EPYC).", "r²SCAN single point with band energies, 2 runs (10 atoms, 96 k-points, bands at 105 k-points): 26 to 27 s each on 4 vCPUs (AMD EPYC).", "Together these used 62 vCPU-minutes."]}}